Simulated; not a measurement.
{"formula": "CdWF6", "space_group": "C2/m", "property": "effective masses", "method": {"name": "r²SCAN+U+rVV10 without spin–orbit coupling or phonons, as the bare bands' conductivity masses, averaged over each edge's carriers at 300 K", "program": "The DFT code and BoltzTraP2 26.3.1"}, "notes": ["A carrier's mass is the harmonic mean over directions.", "The distance to the next band is the least at one k-point, among the states within 0.1 eV of the edge.", "A density-of-states mass is that of one band with both spins which would hold as many carriers.", "Spin–orbit coupling on its heavy atoms can change the masses markedly.", "The moments are held in their order, which a real crystal may have lost at 300 K. Another order, even of nearly the same energy, can halve or double a heavy mass.", "Values are capped at 50 mₑ. A heavier mass is only rough, and the interpolation's noise can make it far too light.", "These masses can depend strongly on the U, and with the same U two codes differed by a quarter in one of our tests. Real carriers in such a crystal may hop as small polarons, which are left out.", "Coordinates of k are in the reciprocal axes of the conventional cell.", "The remaining notes are on the crystal's structure and ground state.", "The magnetic orders were compared without spin–orbit coupling, which is strong on W, and can change which is lowest.", "r²SCAN+U+rVV10 can choose the wrong magnetic order, or give one to a crystal that really has none."], "caution": "Some of these results are doubtful; see the notes after them.", "structure": {"cell": {"a": 5.374, "b": 7.889, "c": 5.326, "beta": 100.45}, "sites": [["Cd", "2a", 0, 0, 0], ["W", "2d", 0, 0.5, 0.5], ["F", "4i", 0.2263, 0, 0.694], ["F", "8j", 0.1997, 0.343, 0.7528]], "relaxed_in": "r²SCAN+U+rVV10 (U = 3 eV on W)", "starting_structure": "a calculated one from the Alexandria database"}, "values": {"electron_mass_mₑ": 20, "electron_masses_by_direction_mₑ": {"along c": 7.5, "normal to the bc plane": "over 50", "along b": "over 50"}, "electron_mass_within_layers_mₑ": 14, "electron_density_of_states_mass_mₑ": 16, "effective_density_of_conduction_states_at_300_K_per_cm3": 1.6e+21, "conduction_bottom_at": "near k = (0.43, 0.02, 0.03)", "distance_to_the_next_conduction_band_of_its_spin_eV": 0.53, "distance_to_the_conduction_bottom_of_the_other_spin_eV": 0.31, "hole_mass_mₑ": 11, "hole_masses_by_direction_mₑ": {"at 11° from a": 6.5, "along b": 13, "at 11° from the normal to the ab plane": 24}, "hole_mass_within_layers_mₑ": 10, "hole_density_of_states_mass_mₑ": 5.8, "effective_density_of_valence_states_at_300_K_per_cm3": 3.5e+20, "valence_top_at": "Γ", "distance_to_the_next_valence_band_of_its_spin_eV": 0.25, "distance_to_the_valence_top_of_the_other_spin_eV": "over 3"}, "ground_state": {"method": "r²SCAN+U+rVV10", "program": "dft", "energy_above_hull_meV_per_atom": 29, "magnetic_order": "ferromagnetic", "kind_of_order_is_decided_in_this_method": false}, "notes_on_the_results": {"notes": ["Electrons, whose edge lies at a point near k = (0.43, 0.02, 0.03): 7.45 mₑ along c, 78 normal to the bc plane and 330 along b, with a harmonic mean of 20.0. Within the layers the mass runs from 7.45 mₑ along c to 78 normal to the bc plane, with a harmonic mean of 13.6, or 13.0 with the heavier counted as 50. Their density-of-states mass, that of one band with both spins which would hold as many carriers as all their valleys do, is 15.7 mₑ. At the edge's own wavevector, the next band of its spin lies 1.78 eV higher. Among the states within 0.1 eV of the edge, that vertical distance falls to about 0.53 eV. The other spin's edge lies about 0.31 eV higher.", "Holes, whose edge lies at Γ: 6.46 mₑ at 11° from a, 12.9 along b and 23.9 at 11° from the normal to the ab plane, with a harmonic mean of 11.0. Within the layers the mass runs from 6.46 mₑ at 11° from a to 23.9 at 11° from the normal to the ab plane, with a harmonic mean of 10.2. Their density-of-states mass, that of one band with both spins which would hold as many carriers as all their valleys do, is 5.83 mₑ. At the edge's own wavevector, the next band of its spin lies 0.39 eV lower. Among the states within 0.1 eV of the edge, that vertical distance falls to about 0.25 eV. The other spin's edge lies about 3.23 eV lower.", "HSE06 puts the conduction bottom at zone-boundary point k = (0.5, 0.5, 0), so the electrons' masses may differ from these.", "The remaining notes are on the crystal's structure and ground state.", "The crystal lies 29 meV per atom above another structure of this formula, one built by analogy with a form of ZnWF₆, in space group R-3.", "The magnetic order is undecided, since the lowest states are too close to rank with confidence.", "The gap depends on the order: in r²SCAN+U+rVV10 and on the same k-points, another state, with opposed spins and no net moment, has a gap that is 0.09 eV wider.", "The gap in r²SCAN+U+rVV10 may be too narrow, but a U on Mo or W can also open a gap in a crystal that is really a metal."], "on_the_method": {"known_error": "We have no test on magnets or on bands as narrow as its electrons' and holes', whose masses depend strongly on the functional and the U, and whose real carriers often hop as small polarons."}}, "run_times": {"this_property": ["r²SCAN+U+rVV10 single point with band energies, 5 runs (8 atoms, 448 k-points, spin-polarised): from 6 s (bands at 1 k-point) to 18 s (bands at 290 k-points) on 16 vCPUs, summing to 58 s.", "BoltzTraP2, band interpolation and Boltzmann transport (8 atoms, 4 bands, 388 irreducible k-points): 6 s on 4 vCPUs (AMD EPYC).", "Together these used 16 vCPU-minutes."]}}